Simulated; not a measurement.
{"formula": "BaSr4InAl5", "space_group": "P-6m2", "property": "magnetic moments under pressure", "method": {"name": "r²SCAN, from cells of slightly less and more volume with the shape and atoms relaxed, at 0 K", "program": "dft", "known_error": "In our tests of r²SCAN on three strongly magnetic metals, the net moment's fall with pressure was within 12% of the measured one in two of them, but three times too small in YFe₂, and in 29 crystals whose d ln m/d ln V was 1 or more, another meta-GGA found no magnetic order in half, and typically differed by a factor of two in the rest."}, "caution": "The crystal's structure or ground state is in some doubt; see the notes after the results.", "structure": {"cell": {"a": 5.894, "c": 11.037}, "sites": [["Ba", "1a", 0, 0, 0], ["Sr", "2h", "1/3", "2/3", 0.3329], ["Sr", "2i", "2/3", "1/3", 0.2003], ["In", "1c", "1/3", "2/3", 0], ["Al", "2g", 0, 0, 0.3132], ["Al", "3k", 0.8266, 0.1734, 0.5]], "relaxed_in": "r²SCAN", "starting_structure": "a calculated one from the Open Quantum Materials Database"}, "values": {"log_moment_slope_with_log_volume": null, "hydrostatic_bulk_modulus_GPa": 34.1}, "ground_state": {"method": "r²SCAN", "program": "dft", "energy_above_hull_meV_per_atom": 17, "magnetic_order": "ferromagnetic", "kind_of_order_is_decided_in_this_method": false}, "notes_on_the_results": {"notes": ["With 2% less and more volume (steps of 0.02 in ln V), and the shape and atoms relaxed, in the same magnetic order, the pressure changes by +0.71 and −0.65 GPa, which is a bulk modulus of 34.1 GPa. Each 1% of volume changes a by 0.33% and c by 0.34%.", "The moments are too weak for a slope, at 0.041 μB per atom. From the squeezed cell to the stretched one, the integral of the spin density's size is 0.027, 0.041 and 0.050 μB per atom.", "The remaining notes are on the crystal's structure and ground state.", "The magnetic order is undecided, since the lowest states are too close to rank with confidence. DFT often gives a metal weak moments that the real one lacks, so this one's may not be real."]}, "run_times": {"this_property": ["r²SCAN relaxation in a fixed cell, 7 runs (11 atoms, 405 k-points, spin-polarised): from 28 s (1 step) to 66 s (4 steps) on 16 vCPUs (AMD EPYC), summing to 5.2 min."]}}